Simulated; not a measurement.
{"formula": "ZrAl2B6", "space_group": "P6/mmm", "property": "Bader charges", "method": {"name": "r²SCAN, with Bader's analysis of the density", "program": "our DFT code", "known_error": "In our tests on over 100 crystals, our DFT code's and VASP's mean charges of an element differed by 0.01 e in the median, and by about 0.3 e at most, in perchlorates, where our DFT code's match a calculation with all the electrons."}, "notes": ["A Bader charge is not an oxidation state: in a salt it's usually smaller, and in an alloy it also counts how the atoms share the space.", "Our own script averages the atoms' charges, and gives any maximum of the density on a bond between two like atoms of a non-metal or metalloid to those atoms.", "Electrons between the atoms, as in an electride, count as an atom's unless the density has a maximum there."], "values": {"mean_charges_e": {"Zr": 1.61, "Al": 2.28, "B": -1.03}, "mean_basin_volumes_Å3": {"Zr": 11.4, "Al": 4.7, "B": 10.3}}, "structure": {"cell": {"a": 5.283, "c": 3.412}, "sites": [["Zr", "1a", 0, 0, 0], ["Al", "2c", "1/3", "2/3", 0], ["B", "6k", 0.3377, 0, 0.5]], "relaxed_in": "r²SCAN", "starting_structure": "a calculated one from the Alexandria database"}, "ground_state": {"method": "r²SCAN", "program": "our DFT code", "energy_above_hull_meV_per_atom": 95, "magnetic_order": "none"}, "run_times": {"this_property": ["Our DFT code, r²SCAN single point with Bader charges (9 atoms, 1,500 k-points): 29 s on 4 vCPUs (Intel Xeon)."]}}